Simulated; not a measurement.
{"formula": "K2AgGeBr6", "space_group": "P2_1/c", "property": "electric field gradients and quadrupole couplings", "method": {"name": "r²SCAN+rVV10", "program": "dft", "known_error": "In our tests on 74 crystals, 83 quadrupole couplings of various elements lay typically 10% from the measured ones, and within 25% four times in five, though small ones can be far off."}, "notes": ["The gradients are for atoms at rest. Vzz is the tensor's principal value of largest size. A coupling is the size of eQVzz/h, for the isotope's tabulated quadrupole moment Q (Stone, IAEA, INDC(NDS)-0833, 2021). A site's number counts its element's sites in the structure's order."], "caution": "Some of these results are doubtful; see the notes after them.", "values": {"sites": {"K": {"Vzz_1e21_V_per_m2": -0.49, "asymmetry": 0.95, "isotope": "39K", "quadrupole_coupling_size_MHz": 0.721, "highest_NQR_line_MHz": 0.412}, "Ag": {"Vzz_1e21_V_per_m2": 0.4, "asymmetry": 0.69}, "Ge": {"Vzz_1e21_V_per_m2": 0.49, "asymmetry": 0.65, "isotope": "73Ge", "quadrupole_coupling_size_MHz": 2.32, "highest_NQR_line_MHz": 0.373}, "Br1": {"Vzz_1e21_V_per_m2": 34.1, "asymmetry": 0.01, "Vzz_axis": "towards a neighbouring Ge", "isotope": "79Br", "quadrupole_coupling_size_MHz": 255, "highest_NQR_line_MHz": 127}, "Br2": {"Vzz_1e21_V_per_m2": 34.6, "asymmetry": 0.01, "Vzz_axis": "towards a neighbouring Ge", "isotope": "79Br", "quadrupole_coupling_size_MHz": 259, "highest_NQR_line_MHz": 129}, "Br3": {"Vzz_1e21_V_per_m2": 36.1, "asymmetry": 0.1, "Vzz_axis": "towards a neighbouring Ge", "isotope": "79Br", "quadrupole_coupling_size_MHz": 270, "highest_NQR_line_MHz": 135}}}, "structure": {"cell": {"a": 7.341, "b": 7.602, "c": 12.816, "beta": 124.69}, "sites": [["K", "4e", 0.2283, 0.0674, 0.75], ["Ag", "2a", 0, 0, 0], ["Ge", "2d", 0.5, 0, 0.5], ["Br", "4e", 0.1698, 0.1976, 0.4625], ["Br", "4e", 0.2704, 0.7099, 0.4658], ["Br", "4e", 0.3275, 0.0053, 0.2547]], "relaxed_in": "r²SCAN+rVV10", "starting_structure": "a calculated one from the Open Quantum Materials Database"}, "ground_state": {"method": "r²SCAN+rVV10", "program": "dft", "energy_above_hull_meV_per_atom": 29, "magnetic_order": "none"}, "notes_on_the_results": {"notes": ["By Löwdin's projections, Br1's p orbital along the axis of Vzz holds 1.61 electrons, and the two across it 1.93 each on average; Br2's p orbital along the axis of Vzz holds 1.60 electrons, and the two across it 1.94 each on average; Br3's p orbital along the axis of Vzz holds 1.59 electrons, and the two across it 1.94 each on average. These counts move charge from anions to cations, so they compare only between sites with like neighbours, and to about 0.03 electron. In our tests such counts followed large changes of a gradient, but not always those of about 10%.", "At K, Ag and Ge, a coarser mesh of k-points may change the gradient by up to a quarter, or by 0.04 × 10²¹ V/m² where it is small.", "Where the asymmetry is near 1, Vzz's sign and axis say little.", "The remaining notes are on the crystal's structure and ground state.", "In our runs, under 1% of the halogen-rich crystals that began from a measured structure were metals without moments. So the real crystal may distort, split its valences or take moments, and have a gap, though HSE06 seldom opened one in such a metal's own structure."]}, "run_times": {"this_property": ["r²SCAN+rVV10 single point with electric field gradients, 2 runs (20 atoms): 21 s (150 k-points) and 43 s (336 k-points) on 16 vCPUs (Intel Xeon).", "r²SCAN+rVV10 single point (20 atoms, 150 k-points): 71 s on 16 vCPUs (Intel Xeon).", "Together these used 36 vCPU-minutes."]}}